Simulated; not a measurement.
{"formula": "Bi2MgO5", "space_group": "Pbca", "property": "self-trapping of a carrier as a small polaron", "of": {"carrier": "electron"}, "method": {"name": "r²SCAN supercell at one k-point, searched from several distortions in PBEsol, with the carrier's self-interaction avoided by taking its energy from an orbital of the distorted, neutral cell and its forces from a run with a twentieth of it, and corrected for the cell's size", "program": "VASP 6.6.1, with our DFT code for the permittivities, and pydefect 0.10.1 for the correction", "known_error": "In 34 cases in oxides and halides, of which only three were free holes, it agreed with measurement on whether a carrier traps itself."}, "notes": ["A starting distortion around a single atom was calculated for Bi, and for no other element.", "The values leave out spin–orbit coupling."], "caution": "The crystal's structure or ground state is in some doubt; see the notes after the results.", "values": {"trapping_energy_eV": 0.0}, "structure": {"cell": {"a": 5.506, "b": 16.031, "c": 10.122}, "sites": [["Bi", "8c", 0.1134, 0.2478, 0.137], ["Bi", "8c", 0.1042, 0.0648, 0.8834], ["Mg", "8c", -0.053, 0.5987, 0.1438], ["O", "8c", 0.0262, 0.6797, 0.6889], ["O", "8c", 0.1049, 0.5119, 0.7694], ["O", "8c", 0.1806, 0.6353, 0.0058], ["O", "8c", 0.1871, 0.5512, 0.4811], ["O", "8c", 0.3197, 0.1699, 0.2714]], "relaxed_in": "r²SCAN", "starting_structure": "a calculated one from the Materials Project"}, "ground_state": {"method": "r²SCAN", "program": "our DFT code", "energy_above_hull_meV_per_atom": 34, "magnetic_order": "none"}, "notes_on_the_results": {"notes": ["The supercell has 128 atoms, and its images lie 11.0 Å apart. In that cell, at one mean-value k-point, away from Γ, VASP relaxed three starting distortions with PBEsol, and then with r²SCAN the lowest that stayed localised and the likeliest that didn't. In r²SCAN, at that k-point, the undistorted cell's lowest empty orbital is 65% on O and 34% on Bi, counting only what lies within spheres about the atoms, which would miss much of it if it is s-like. The electron's level is the energy of the lowest empty orbital of the distorted, neutral cell.", "A localised electron is only metastable, and costs 0.15 eV more than a free one at the conduction-band bottom. So the trapping energy is given as 0. Its level lies 0.35 eV below that edge, and the distortion costs 0.50 eV.", "18% of its orbital is on one Bi, with 38% in all on five O nearby. The Bi's 6 bonds to O, of 2.07 to 2.16 Å, lengthen by between 0.04 and 0.08 Å.", "These energies already include pydefect's correction for the cell's small size, mostly for the ions' polarisation beyond it. It lowers the electron's energy by 0.19 eV and deepens its level by 0.36 eV, but those parts depend on the supercell, and only the totals belong to the crystal. The correction uses a high-frequency permittivity of 5.4, and a static permittivity of 16 to 22 by axis.", "The remaining notes are on the crystal's structure and ground state.", "The crystal's relaxation moved far from the starting structure.", "At its size, the gap in r²SCAN is typically 20 to 40% too narrow, by our tests, and can be under half the real one."]}, "run_times": {"this_property": ["Our DFT code, r²SCAN single point (64 atoms, 12 k-points): 30 s on 4 vCPUs (Intel Xeon Platinum 8488C).", "Our DFT code, r²SCAN DFPT Γ-point phonons, permittivity and Born charges with their ground state (64 atoms, 30 k-points, further k-points of its own for the field's response): 24 min on 16 vCPUs (AMD EPYC).", "pydefect, finite-size charge corrections, 3 runs: 3 to 7 s each on 4 vCPUs (Intel Xeon), summing to 16 s."]}}